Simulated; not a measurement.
{"formula": "La2AgAl7", "space_group": "P4mm", "property": "electric field gradients and quadrupole couplings", "method": {"name": "r²SCAN", "program": "dft", "known_error": "In our tests on 74 crystals, 83 quadrupole couplings of various elements lay typically 10% from the measured ones, and within 25% four times in five, though small ones can be far off."}, "notes": ["The gradients are for atoms at rest. Vzz is the tensor's principal value of largest size. A coupling is the size of eQVzz/h, for the isotope's tabulated quadrupole moment Q (Stone, IAEA, INDC(NDS)-0833, 2021). A site's number counts its element's sites in the structure's order."], "caution": "Some of these results are doubtful; see the notes after them.", "values": {"sites": {"La1": {"Vzz_1e21_V_per_m2": 3.92, "asymmetry": 0.0, "isotope": "139La", "quadrupole_coupling_size_MHz": 19.5, "highest_NQR_line_MHz": 4.18}, "La2": {"Vzz_1e21_V_per_m2": 5.89, "asymmetry": 0.0, "isotope": "139La", "quadrupole_coupling_size_MHz": 29.3, "highest_NQR_line_MHz": 6.29}, "Ag": {"Vzz_1e21_V_per_m2": -0.8, "asymmetry": 0.0}, "Al1": {"Vzz_1e21_V_per_m2": -0.25, "asymmetry": 0.0, "Vzz_axis": "along c (towards a neighbouring Ag)", "isotope": "27Al", "quadrupole_coupling_size_MHz": 0.872, "highest_NQR_line_MHz": 0.261}, "Al2": {"Vzz_1e21_V_per_m2": -0.17, "asymmetry": 0.0, "Vzz_axis": "along c (towards a neighbouring Al)", "isotope": "27Al", "quadrupole_coupling_size_MHz": 0.602, "highest_NQR_line_MHz": 0.181}, "Al3": {"Vzz_1e21_V_per_m2": -0.24, "asymmetry": 0.0, "Vzz_axis": "along c (towards a neighbouring Al)", "isotope": "27Al", "quadrupole_coupling_size_MHz": 0.848, "highest_NQR_line_MHz": 0.254}, "Al4": {"Vzz_1e21_V_per_m2": -2.03, "asymmetry": 0.04, "Vzz_axis": "along c", "isotope": "27Al", "quadrupole_coupling_size_MHz": 7.19, "highest_NQR_line_MHz": 2.16}, "Al5": {"Vzz_1e21_V_per_m2": -1.67, "asymmetry": 0.6, "Vzz_axis": "along c", "isotope": "27Al", "quadrupole_coupling_size_MHz": 5.91, "highest_NQR_line_MHz": 1.67}}}, "structure": {"cell": {"a": 4.36, "c": 11.12}, "sites": [["La", "1a", 0, 0, 0], ["La", "1b", 0.5, 0.5, 0.4911], ["Ag", "1a", 0, 0, 0.619], ["Al", "1a", 0, 0, 0.3905], ["Al", "1b", 0.5, 0.5, 0.1156], ["Al", "1b", 0.5, 0.5, 0.886], ["Al", "2c", 0.5, 0, 0.2506], ["Al", "2c", 0.5, 0, 0.7475]], "relaxed_in": "r²SCAN", "starting_structure": "a guess, made by putting other elements into another crystal's structure, and relaxing or resizing it with learned potentials"}, "ground_state": {"method": "r²SCAN", "program": "dft", "energy_above_hull_meV_per_atom": 0, "magnetic_order": "none"}, "notes_on_the_results": {"notes": ["At Al1, a coarser mesh of k-points changes the gradient by 9%.", "At Al2, a coarser mesh of k-points changes the gradient by 6%.", "At Al3, a coarser mesh of k-points changes the gradient by 6%.", "By Löwdin's projections, Al1's p orbital along the axis of Vzz holds 0.83 electrons, and the two across it 0.76 each on average; Al4's p orbital along the axis of Vzz holds 0.81 electrons, and the two across it 0.67 each on average; Al5's p orbital along the axis of Vzz holds 0.87 electrons, and the two across it 0.72 each on average. These counts move charge from anions to cations, so they compare only between sites with like neighbours, and to about 0.03 electron. In our tests an imbalance of under 0.2 electron followed the gradient poorly.", "At La1, La2 and Ag, a coarser mesh of k-points may change the gradient by up to a quarter, or by 0.04 × 10²¹ V/m² where it is small."]}, "run_times": {"this_property": ["r²SCAN single point with electric field gradients (10 atoms, 1,960 k-points): 15 s on 16 vCPUs (AMD EPYC).", "r²SCAN single point with electric field gradients (10 atoms, 864 k-points): 24 s on 4 vCPUs (AMD EPYC).", "r²SCAN single point (10 atoms, 384 k-points): 21 s on 4 vCPUs (AMD EPYC).", "Together these used 7.0 vCPU-minutes."]}}